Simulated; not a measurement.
{"formula": "Cs2AgSbCl6", "space_group": "Fm-3m", "property": "the gap and the moments in a hybrid functional", "method": {"name": "a hybrid functional, starting from the crystal as relaxed in r²SCAN+rVV10", "program": "dft", "settings": {"hybrid": "PBE0"}, "run_in": "PBE0", "as_run": ["The DFT code calculated the crystal as relaxed in r²SCAN+rVV10, with no atom moved, in PBE0, which has 25% exact exchange at every range, with the rest of exchange and correlation from PBE."], "in_general": "Bands and any moments are made self-consistent in the hybrid from the ground state's magnetic order, with atoms held and without spin–orbit coupling. The less a crystal screens, the more exact exchange it needs. In our tests against 125 nonmagnetic solids' measured gaps, HSE06 was mostly nearer where PBE0 gave under 5 eV, which averaged 0.5 too wide. PBE0 was nearer above. Beyond 6.5 eV both fell short. The DFT code gives the levels and the moments, and our own scripts find the band edges among them."}, "notes": ["The DFT code calculated the crystal as relaxed in r²SCAN+rVV10, with no atom moved, in PBE0, which has 25% exact exchange at every range, with the rest of exchange and correlation from PBE."], "values": {"band_gap_by_PBE0_in_eV": 2.78}, "structure": {"cell": {"a": 10.616}, "sites": [["Cs", "8c", 0.25, 0.25, 0.25], ["Ag", "4a", 0, 0, 0], ["Sb", "4b", 0.5, 0.5, 0.5], ["Cl", "24e", 0.2512, 0, 0]], "relaxed_in": "r²SCAN+rVV10", "starting_structure": "a measured one from the Crystallography Open Database"}, "notes_on_the_results": {"notes": ["Band gap (PBE0): 2.78 eV, indirect, from X to L. The least direct gap is 3.93 eV, at a point near k = (0.78, 0.44, 0.22). r²SCAN+rVV10's own gap is 1.56 eV, and its least direct gap is 2.65 eV. Here k is in the reciprocal axes of the conventional cell."]}, "run_times": {"this_calculation": ["PBE0 single point with band energies (10 atoms, 3×3×3 k-mesh, bands at 4 k-points): 16 s on 16 vCPUs (AMD EPYC)."]}}